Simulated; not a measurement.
{"formula": "Pb6Sb2AsI3", "space_group": "C2/m", "property": "orbital make-up of the electronic states", "method": {"name": "r²SCAN+rVV10, with Löwdin's projections of the states", "program": "our DFT code", "known_error": "In our tests on 61 crystals, our DFT code and VASP agreed within 0.05 eV on a centre and 1 point on a share nine times in ten, but another choice of orbitals often changes a share by 10 to 60% of itself, and typically moves a centre by 0.1 eV, or by 0.3 for an early metal's d and 0.7 for a metal's p."}, "notes": ["Our DFT code projects the states on free atoms' orbitals, made orthogonal by Löwdin's method, and our own script averages over energy, so counts and shares are approximate.", "A shell's centre is the mean energy of the middle 80% of its filled states, over all its element's atoms, and its marks are the means around their 10% and 90% points. Its count includes its share of the bonds, so a formally empty shell has one too.", "Energies are from the Fermi level, and states are counted down to −17 eV. A shell may have gaps between its marks, so its centre is a mean and needn't be a level. Weight in a distant band can pull a mark far out, and the centre too.", "Densities of states are of both spins, and are converged to about 5%, except beside narrow peaks and in dips. Those at the Fermi level are averaged over about 0.1 eV, so beside a steep edge they take in its tail.", "The rest of the states lies in shells that aren't named, such as most elements' outer s, or in no orbital, as between the atoms.", "These states are calculated without spin–orbit coupling, which would split I 5p, Pb 6p and Sb 5p."], "caution": "The crystal's structure or ground state is in some doubt; see the notes after the results.", "structure": {"cell": {"a": 7.849, "b": 13.603, "c": 8.205, "beta": 108.65}, "sites": [["Pb", "4i", 0.2488, 0, 0.7917], ["Pb", "8j", 0.2281, 0.1597, 0.2061], ["Sb", "4g", 0, 0.3344, 0], ["As", "2a", 0, 0, 0], ["I", "2d", 0, 0.5, 0.5], ["I", "4h", 0, 0.1732, 0.5]], "relaxed_in": "r²SCAN+rVV10", "starting_structure": "a calculated one from the Alexandria database"}, "values": {"filled_shells": {"Pb 6s": {"electrons_per_atom": 1.9, "centre_eV": -8.56, "lower_mark_eV": -10.9, "upper_mark_eV": -3.3}, "Pb 6p": {"electrons_per_atom": 1.8, "centre_eV": null, "lower_mark_eV": null, "upper_mark_eV": -1.5}, "Sb 5s": {"electrons_per_atom": 1.6, "centre_eV": -9.42, "lower_mark_eV": -11.3, "upper_mark_eV": -6.6}, "Sb 5p": {"electrons_per_atom": 3.6, "centre_eV": -2.69, "lower_mark_eV": null, "upper_mark_eV": -1.2}, "As 4s": {"electrons_per_atom": 1.6, "centre_eV": -11.09, "lower_mark_eV": -12.3, "upper_mark_eV": -7.6}, "As 4p": {"electrons_per_atom": 3.7, "centre_eV": -3.02, "lower_mark_eV": null, "upper_mark_eV": -1.4}, "I 5p": {"electrons_per_atom": 5.2, "centre_eV": -3.64, "lower_mark_eV": -5.0, "upper_mark_eV": -2.1}}, "states_at_the_fermi_level_per_eV_per_atom": 0.007, "mean_states_per_eV_per_atom_in_ranges_from_the_fermi_level": {"−1.5 to 0 eV": 0.21, "−0.3 to 0 eV": 0.011, "0 to 0.3 eV": 0.041, "0 to 1.5 eV": 0.58}, "shares_at_the_fermi_level_percent": {"Pb 6p": 65, "Sb 5s": 9, "As 4s": 6, "Sb 5p": 5, "As 4p": 2, "Pb 6s": 2, "I 5p": 1, "the rest": 10}, "states_at_the_fermi_level_per_eV_per_atom_of_its_element": {"Pb 6s": 0.0, "Pb 6p": 0.009, "Sb 5s": 0.004, "Sb 5p": 0.002, "As 4s": 0.005, "As 4p": 0.002, "I 5p": 0.0}}, "ground_state": {"method": "r²SCAN+rVV10", "program": "our DFT code", "energy_above_hull_meV_per_atom": 3, "magnetic_order": "none"}, "notes_on_the_results": {"notes": ["Part of Pb 6p lies far down, among the s bands, which pull its lower mark down to −10.5 eV, and can pull its centre too, which comes out at −3.91 eV, so neither is given as a value.", "Part of Sb 5p lies far down, among the s bands, which pull its lower mark down to −7.6 eV, so that isn't given as a value.", "Part of As 4p lies far down, among the s bands, which pull its lower mark down to −7.6 eV, so that isn't given as a value.", "Within 1.5 eV of the Fermi level the density of states, per eV and atom and averaged over about 0.1 eV, is highest (1.02) at +1.20 eV. Within 1.5 eV of the Fermi level it is lowest (0.003) at −0.05 eV.", "The remaining notes are on the crystal's structure and ground state.", "The ground state's bands, in r²SCAN+rVV10, touch or overlap only slightly, and that functional can close a real gap.", "Spin–orbit coupling takes the ground state's density of states at the Fermi level from 0.01 to 0.04 per eV per atom."]}, "run_times": {"this_property": ["Our DFT code, r²SCAN+rVV10 single point with density of states (12 atoms, 180 k-points, 900-point k-mesh for the density of states): 58 s on 16 vCPUs (AMD EPYC)."]}}